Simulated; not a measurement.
{"formula": "Mg7Bi3N2", "space_group": "Cmmm", "property": "plasma frequency and Fermi velocity", "method": {"name": "r²SCAN+rVV10", "program": "The DFT code and BoltzTraP2 26.3.1", "known_error": "In our tests on 28 metals, its plasma frequencies missed the measured ones by 13% in the median and were mostly too high, most of all in the magnets Fe and FeSn, at 1.7 and 2.6 times the measured."}, "notes": ["BoltzTraP2 interpolated the bands from 1076 irreducible k-points. The sums over the Fermi surface are at 300 K, without spin–orbit coupling. The plasma frequency is Drude's, unscreened. All electrons are taken to have one mean free path λ, which isn't calculated. Correlations that make electrons heavier are left out."], "structure": {"cell": {"a": 4.321, "b": 24.914, "c": 4.322}, "sites": [["Mg", "2a", 0, 0, 0], ["Mg", "4i", 0, 0.1736, 0], ["Mg", "4i", 0, 0.4107, 0], ["Mg", "4j", 0, 0.09, 0.5], ["Bi", "2c", 0.5, 0, 0.5], ["Bi", "4j", 0, 0.3126, 0.5], ["N", "4i", 0, 0.0877, 0]], "relaxed_in": "r²SCAN+rVV10", "starting_structure": "a calculated one from the Alexandria database"}, "values": {"plasma_frequency_eV": 3.15, "rms_fermi_velocity_1e5_m_per_s": 4.98, "resistivity_times_mean_free_path_1e-16_ohm_m2": 26.0, "lowest_plasma_frequency_eV": 2.98, "highest_plasma_frequency_eV": 3.26, "resistivity_times_mean_free_path_along_best_axis_1e-16_ohm_m2": 24.6, "resistivity_times_mean_free_path_along_worst_axis_1e-16_ohm_m2": 28.7}, "ground_state": {"method": "r²SCAN+rVV10", "program": "dft", "energy_above_hull_meV_per_atom": 82, "magnetic_order": "none"}, "notes_on_the_results": {"notes": ["The plasma frequency is 3.26 eV along b, 3.20 along a and 2.98 along c, with a root mean square of 3.15. On their own k-mesh, these sums have 0.30 states per eV and atom at the Fermi level.", "The resistivity times λ is 24.6 × 10⁻¹⁶ Ω m² along b, 25.1 along a and 28.7 along c, with a harmonic mean of 26.0.", "The remaining notes are on the crystal's structure and ground state.", "Spin–orbit coupling takes the ground state's density of states at the Fermi level from 0.31 to 0.23 per eV per atom."]}, "run_times": {"this_property": ["r²SCAN+rVV10 single point with band energies, 7 runs (12 atoms, 243 k-points): from 6 s (bands at 85 k-points) to 27 s (bands at 1,076 k-points) on 16 vCPUs (AMD EPYC), summing to 1.8 min.", "BoltzTraP2, band interpolation and Boltzmann transport, 4 runs (12 atoms): from 4 s (5 bands, 85 irreducible k-points) to 9 s (6 bands, 1,076 irreducible k-points) on 4 vCPUs, summing to 22 s.", "Together these used 30 vCPU-minutes."]}}